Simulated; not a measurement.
{"formula": "Co5Ni", "space_group": "P-62m", "property": "surface energy and work function", "of": {"face": "(1 0 -1 1)", "terminations": ["Co, with Co at 0.45 Å, Co at 0.91 Å and Ni at 1.36 Å beneath it as cut", "Co, with Co at 0.45 Å and Ni at 0.91 Å beneath it as cut"]}, "method": {"name": "r²SCAN on a slab", "program": "dft", "known_error": "In our r²SCAN tests on four faces of Fe and Ni, work functions were 0.25 to 1.0 eV too low, and Fe's mean surface energy matched measurement; other magnets' are untested."}, "notes": ["The slab was started in the crystal's magnetic order, and no other was tried at the face.", "The surface stress is rough: in our test on one face of a metal, it went from 0.8 to 1.9 N/m with the mesh and the thickness.", "The moments are sizes, for each element's outermost atoms, however deep those lie. Each is within a sphere whose radius is about 0.4 of its atom's shortest bond, so a change in that bond at the face changes the value by that alone.", "The cut breaks 51.3 Co–Co (2.46 to 2.48 Å) and 21.4 Co–Ni (2.46 to 2.47 Å) bonds per nm², for the two new faces together.", "The slab's two sides differ, so its energy and stress are their means, and any pair of numbers is in the order of the terminations.", "The slab is bare and stoichiometric. A learned potential (PET-OMat) chose its cut and starting positions, from which r²SCAN relaxed it, with its middle held. A reconstruction may have been missed, and no other thickness was tried.", "The remaining notes are on the crystal's structure and ground state.", "r²SCAN puts the magnetic metals Cr, Fe and Co too low in energy beside many of their compounds, so one that has been made can seem unstable, most of all where that element is among its competing phases.", "r²SCAN can give a metal moments that are too large, or that the real one lacks, and can choose the wrong order."], "values": {"mean_surface_energy_J_per_m2": 2.73, "work_function_eV": [4.33, 4.27], "mean_tensile_surface_stress_averaged_over_directions_N_per_m": 1.5, "outer_atoms_move_out_from_slab_middle_A": [{"Co": -0.17}, {"Co": -0.18}], "moment_within_spheres_of_topmost_atoms_μB": [{"Co": 2.11, "Ni": 0.8}, {"Co": 2.12, "Ni": 0.8}], "their_moment_within_spheres_in_the_crystal_μB": [{"Co": 1.91, "Ni": 0.75}, {"Co": 1.89, "Ni": 0.75}]}, "structure": {"cell": {"a": 4.286, "c": 3.997}, "sites": [["Co", "2c", "1/3", "2/3", 0], ["Co", "3g", 0.3331, 0, 0.5], ["Ni", "1a", 0, 0, 0]], "relaxed_in": "r²SCAN", "starting_structure": "a calculated one from the Alexandria database", "slab": {"atoms": 24, "thickness_A": 10.9, "surface_cell": {"a": 4.29, "b": 5.86, "gamma": 68.5}}}, "ground_state": {"method": "r²SCAN", "program": "dft", "energy_above_hull_meV_per_atom": 23, "magnetic_order": "ferromagnetic"}, "notes_on_the_results": {"notes": ["Another cut of this face gives 2.74 J/m²."]}, "run_times": {"this_property": ["The learned potential PET-OMat, first guess at the structure, which DFT may not use (6 atoms): 8 s on 4 vCPUs (AMD EPYC).", "The learned potential PET-OMat, screening and relaxations of candidate slabs, 3 runs (at most 96 atoms): from 33 s (1 face) to 2.1 min (13 faces) on 16 vCPUs, summing to 3.5 min.", "r²SCAN relaxation in a fixed cell (18 atoms, 81 k-points, spin-polarised, cell with vacuum, 4 steps): 35 s on 16 vCPUs (AMD EPYC).", "r²SCAN single point, 2 runs (spin-polarised): 30 s (6 atoms, 2,873 k-points) and 67 s (18 atoms, 169 k-points, cell with vacuum) on 4 vCPUs (AMD EPYC).", "r²SCAN relaxation in a fixed cell, 3 runs (spin-polarised, cell with vacuum): from 58 s (18 atoms, 90 k-points, 4 steps) to 4.9 min (48 atoms, 36 k-points, 6 steps) on 16 vCPUs (AMD EPYC), summing to 8.2 min.", "r²SCAN single point, 5 runs (spin-polarised): from 70 s (18 atoms, 182 k-points, cell with vacuum) to 3.7 min (48 atoms, 65 k-points, cell with vacuum) on 16 vCPUs (AMD EPYC), summing to 11 min.", "r²SCAN single point (6 atoms, 3,276 k-points, spin-polarised): 3.4 min on 4 vCPUs (AMD EPYC).", "Together these used 6.5 vCPU-hours.", "These runs were for 4 cuts of its faces together."]}}